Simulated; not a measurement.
{"title": "Self-diffusion of Ta in Ta, by vacancies", "series": ["Guests in Ta, on the host's site"], "method": "Plane-wave PAW DFT in our DFT code, in a neutral periodic cell of the ideal crystal, of fixed size, at 0 K, with no zero-point energy or spin–orbit coupling. The learned potential PET-OMat-S 1.0 proposed starting structures, and gives none of the values. r²SCAN relaxed them with quicker settings: a 2×2×2 k-mesh, a smearing of 0.2 eV, coarser grids, larger cores for a host's late metals, and plane waves that fade out around 390 eV. r²SCAN's energies are single points at those structures, on a 5×5×5 mesh (interpolated from a coarser one) with that cutoff at 390 eV and a search for lower electronic and magnetic states, and are extrapolated from a smearing of 0.1 eV to none. PBEsol, RPBE and optB86b-vdW gave single points on the coarse mesh, with spin only where r²SCAN has moments and with those structures stretched to each one's own lattice, and take r²SCAN's correction for the mesh. Tantalum has 13 valence electrons.", "search": "The potential found 3 forms and tried 25 paths between them. r²SCAN then made 4 relaxations, screened the saddles that could matter by single points, and made 3 climbing-image elastic bands, from bent starts. No saddle's vibrations were calculated. The search allows one vacancy, within 5.2 Å of the guest, and at most one host atom on a wrong site, so it leaves out clusters of vacancies. This is diffusion through the perfect lattice, while in a real film grain boundaries are often much faster.", "definitions": "The guest is one marked atom of the host's. The migration barrier is the highest saddle of the lowest path found on which the guest can travel without end, over the defect's lowest form. The activation energy also has the cost of making the vacancy. A removed host atom joins the host. A relaxation volume is by how much the defect would swell a free crystal, and directions are on the conventional cell's three axes.", "known_errors": "Against measurements, the main method's activation energies were 7% off on average (0.23 eV, and at worst 32% too low, for Pt in Pt) for self-diffusion in 9 metals, and 6% off on average (0.22 eV, and at worst 17% too high, for Al in Zr) for 14 solutes in Ni, W, Ti and Zr. Differences between guests in one host were off by 0.28 eV, which is 74% of their mean size, and 10 of the 11 over 0.3 eV had the right sign. That misses our mark for the differences. The barrier wasn't checked apart from the other terms. In tests, a final mesh 1.6 times as dense moved 9 barriers by 0.01 eV on average (0.4% of their size, and 0.03 eV at most), and 21 vacancies' formation energies by 0.03 eV on average (1.4% of their size, and 0.13 eV at most). Cells of twice the size moved 14 barriers by 0.09 eV on average (3.0% of their size, and 0.39 eV at most), and 12 vacancies' formation energies by 0.07 eV on average (2.3% of their size, and 0.29 eV at most). VASP in our DFT code's place moved 7 barriers by 0.01 eV on average (0.3% of their size, and 0.02 eV at most), and 4 vacancies' formation energies by 0.01 eV on average (0.3% of their size, and 0.02 eV at most). The search can miss a lower path or form. Of 53 routes that a test searched again, twice as hard and with other potentials, 4 ended with a saddle or a resting form over 0.1 eV lower, and 2 with one that much higher, by up to 23% of the barrier. ", "host": {"name": "Ta", "structure": "body-centred cubic", "space_group": "Im-3m (229)", "r²SCAN lattice constants, Å": [3.305, 3.305, 3.305], "r²SCAN bulk modulus, GPa": 201, "supercell": "108 sites, at least 14.02 Å from their images"}, "values": {"migration barrier, eV": {"r²SCAN": 0.79, "PBEsol": 0.8, "RPBE": 0.71, "optB86b-vdW": 0.79}, "vacancy's formation energy, eV": {"r²SCAN": 3.17, "PBEsol": 3.27, "RPBE": 2.95, "optB86b-vdW": 3.19}, "activation energy with equilibrium vacancies, eV": {"r²SCAN": 3.95, "PBEsol": 4.07, "RPBE": 3.66, "optB86b-vdW": 3.97}, "directions": "That barrier is for travel in all three dimensions.", "agreement": "r²SCAN, PBEsol, RPBE and optB86b-vdW put the migration barrier from 0.71 to 0.80 eV, a spread of 11% of r²SCAN's value."}, "rates": {"about": "Each is log₁₀ of a rate in s⁻¹, as ν exp(−E/kT) with that functional's energy. ν is 1.8 THz, the frequency in a sine-shaped well of the limiting hop's r²SCAN height, length and mass. That leaves out the entropy and the number of equivalent hops, which can add two or more decades, and an error of 0.1 eV is 0.75 decades at 400 °C.", "one vacancy's passages over the highest saddle": {"100 °C": {"r²SCAN": 1.6, "PBEsol": 1.5, "RPBE": 2.6, "optB86b-vdW": 1.6}, "400 °C": {"r²SCAN": 6.4, "PBEsol": 6.3, "RPBE": 6.9, "optB86b-vdW": 6.4}, "800 °C": {"r²SCAN": 8.6, "PBEsol": 8.5, "RPBE": 8.9, "optB86b-vdW": 8.6}}, "one guest atom's, with equilibrium vacancies": {"100 °C": {"r²SCAN": -41.1, "PBEsol": -42.7, "RPBE": -37.2, "optB86b-vdW": -41.4}, "400 °C": {"r²SCAN": -17.3, "PBEsol": -18.2, "RPBE": -15.2, "optB86b-vdW": -17.5}, "800 °C": {"r²SCAN": -6.3, "PBEsol": -6.9, "RPBE": -4.9, "optB86b-vdW": -6.4}}}, "the lowest form, in r²SCAN": {"form": "The guest is on a site of Ta, 0.08 Å from its centre. Empty site: Ta (3.4 Å from the guest).", "guest's nearest atoms' distances, Å": {"Ta": [2.83, 2.83, 2.83, 2.83, 2.87, 2.87, 2.87, 2.87, 3.21, 3.28, 3.28, 3.28, 3.28]}, "guest's Bader charge, e": -0.12, "guest's Bader volume, Å³": 18.7, "guest's moment, μB": 0.0, "relaxation volume, Å³": -7.5, "atoms around the guest (x y z from it, Å)": "Ta -1.56 -1.67 1.67; Ta -1.56 1.67 1.67; Ta -1.56 1.67 -1.67; Ta -1.56 -1.67 -1.67; Ta 1.83 1.56 -1.57; Ta 1.83 -1.56 1.56; Ta 1.83 -1.57 -1.57; Ta 1.82 1.57 1.57; Ta -3.21 0.00 0.00; Ta 0.11 0.00 3.28; Ta 0.11 3.28 0.00; Ta 0.11 -3.28 0.00; Ta 0.11 0.00 -3.28"}, "the highest saddle, in r²SCAN": {"on a hop in which": "the guest moves 2.56 Å", "guest's nearest atoms' distances, Å": {"Ta": [2.79, 2.79, 2.8, 2.8, 2.8, 2.8, 3.44, 3.44, 3.44, 3.44, 3.45, 3.46]}, "guest's Bader charge, e": -0.01, "guest's Bader volume, Å³": 20.8, "guest's moment, μB": 0.0, "relaxation volume, Å³": -7.2, "atoms around the guest (x y z from it, Å)": "Ta -2.54 0.81 -0.81; Ta 2.54 -0.82 0.82; Ta 0.81 -2.55 -0.81; Ta 0.81 0.81 2.55; Ta -0.81 2.55 0.81; Ta -0.81 -0.81 -2.55; Ta 2.37 2.38 0.74; Ta 2.37 -0.74 -2.38; Ta -2.37 0.73 2.38; Ta -2.37 -2.38 -0.73; Ta -0.74 2.38 -2.39; Ta 0.74 -2.39 2.39"}, "path": {"about": "Energies here are r²SCAN's with the quicker settings, over form A, which is the lowest with the final ones. These hops can be repeated without end, and each round advances the guest by 0.95 Å along [1 -1 -1] on average.", "forms": {"A": {"energy, eV": 0.0, "form": "The guest is on a site of Ta, 0.08 Å from its centre. Empty site: Ta (3.4 Å from the guest)."}, "B": {"energy, eV": 0.0, "form": "The guest is on a site of Ta, 0.15 Å from its centre. Empty site: Ta (2.7 Å from the guest)."}, "C": {"energy, eV": 0.0, "form": "The guest is on a site of Ta, 0.04 Å from its centre. Empty site: Ta (4.6 Å from the guest)."}}, "hops": [{"from": "B", "to": "C", "in which": "an atom of Ta moves 2.56 Å", "top, eV": 0.79}, {"from": "C", "to": "B", "in which": "an atom of Ta moves 2.56 Å", "top, eV": 0.79}, {"from": "B", "to": "B", "in which": "the guest moves 2.56 Å", "top, eV": 0.79}]}, "run_times": ["r²SCAN relaxation of the perfect supercell, in our DFT code (108 atoms): 93 s on 16 vCPUs (AMD EPYC).", "r²SCAN single points at the full cutoff, on the fine mesh with a search for lower electronic states, and on the coarse mesh, in our DFT code, 5 runs (107 to 108 atoms): 710 to 995 s each on 16 vCPUs (AMD EPYC).", "single points in PBEsol, RPBE, optB86b-vdW, in our DFT code, 3 runs (107 to 108 atoms): 147 to 475 s each on 8 vCPUs (AMD EPYC).", "relaxations of a reference crystal or molecule in each functional, in our DFT code, 2 runs (1 atoms): 5 to 8 s each on 8 vCPUs (AMD EPYC).", "a search for forms and paths with the learned potential PET-OMat-S 1.0, which only proposes structures (107 atoms): 242 s on 8 vCPUs (AMD EPYC).", "a stretch of the search for the lowest path, which is many r²SCAN relaxations and elastic bands, in our DFT code (107 atoms): 1,159 s on 16 vCPUs (AMD EPYC).", "a search for single sites' forms with the learned potential PET-OMat-S 1.0, which only proposes structures (107 atoms): 107 s on 4 vCPUs (AMD EPYC).", "r²SCAN relaxations of one site, in our DFT code (107 atoms): 90 s on 8 vCPUs (AMD EPYC)."]}